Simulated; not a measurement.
{"title": "HF breaking the Si–N back bond (to *N) of (*N)₂(*NH)SiF, with a neighbouring group of the surface as the proton's relay, on amorphous Si₃N₄ with 4.3 NH₂ and 4.3 NH per nm², at site 2", "sort": "cleavage of a back bond", "process": "chemical etching, by neutral molecules or atoms in a vacuum, with no ions, light or solvent", "equation": "(*N)₂(*NH)SiF + HF(g) → (*N)(*NH)SiF₂ + *NH", "notation": "A star marks an atom that is bound to the rest of the solid, a dot a dangling bond, and (g) one molecule or atom in the gas.", "surface": "amorphous Si₃N₄ with 4.3 NH₂ and 4.3 NH per nm². On the reacting Si atom, F took the place of NH₂. The values are those of this slab's site 2 alone, and a glass's other sites can differ widely, even with the same formula.", "molecules": ["HF, hydrogen fluoride"], "series": [{"series": "A molecule breaks one of a surface atom's bonds (the etchant: HF; the surface: amorphous Si₃N₄ with 4.3 NH₂ and 4.3 NH per nm²; the site: 2; the bond: to *N (a back bond); the atom's end groups: F; the atom's bonds to the solid: 3)", "what_changes": "the proton's relay", "here": "a group of the surface"}, {"series": "A molecule breaks one of a surface atom's bonds (the etchant: HF; the proton's relay: a group of the surface; the surface: amorphous Si₃N₄ with 4.3 NH₂ and 4.3 NH per nm²; the site: 2; the atom's end groups: F; the atom's bonds to the solid: 3; the kind of bond: one to the solid)", "what_changes": "the bond", "here": "to *N (a back bond)"}, {"series": "A molecule breaks one of a surface atom's bonds (the etchant: HF; the proton's relay: a group of the surface; the surface: amorphous Si₃N₄ with 4.3 NH₂ and 4.3 NH per nm²; the site: 2; the bond: to *N (a back bond); the atom's bonds to the solid: 3)", "what_changes": "the atom's end groups", "here": "F"}, {"series": "A molecule breaks one of a surface atom's bonds (the etchant: HF; the proton's relay: a group of the surface; the atom's end groups: F; the atom's bonds to the solid: 3; the kind of bond: one to the solid)", "what_changes": "the surface and its site, and where an atom has unlike bonds the one that breaks", "here": "amorphous Si₃N₄ with 4.3 NH₂ and 4.3 NH per nm²; site 2; (*N)₂(*NH)SiF; bond to *N (a back bond)"}, {"series": "A molecule breaks one of a surface atom's bonds (the etchant: HF; the proton's relay: a group of the surface; the surface: amorphous Si₃N₄ with 4.3 NH₂ and 4.3 NH per nm²; the site: 2; the atom's end groups at first: F; the kind of bond: one to the solid; the earlier steps' gas: HF)", "what_changes": "the number of earlier steps on that atom, and where an atom has unlike bonds the one that breaks", "here": "0, (*N)₂(*NH)SiF, bond to *N (a back bond)"}], "method": {"slab": "The slab was cut from a glass that learned NEP potentials quenched from the melt, and that r²SCAN+rVV10 relaxed to zero stress. Its lower part is held, and the cut bonds there are capped with H. The learned PET-MAD-S 1.6 annealed both the glass and the slab's top, and r²SCAN+rVV10 then chose among several forms. For this record DFT relaxed all but the 39 held atoms of the slab's 103 (Si₃₁N₄₅H₂₆F), in a periodic cell of 10.73 by 10.87 Å at 87° (1.16 nm²) that is 25 Å high. The cell's sides and the held atoms' places were set beforehand, with our DFT code, another plane-wave PAW code.", "dft": "Plane-wave PAW DFT in VASP 6.6.1, with a cutoff of 500 eV, the Γ point alone, Gaussian smearing of 0.01 eV and a dipole correction. Each gas is one molecule in a box, at the same cutoff. The PAW datasets are VASP's F_GW_new, H_GW, N_GW_new and Si, whose projectors are applied in real space on slabs. Structures were converged on r²SCAN+rVV10's own forces, to 0.03 eV/Å unless a doubt says otherwise, by our optimiser, in which a learned potential only chooses the next point. Each energy is then a single point from a fresh start, with its total moment held at a whole number. Where a closed shell on a slab had orbitals that polarise easily, or a narrow gap, a start with opposed moments was tried too, and a triplet if that won, if the gap was narrow or, in r²SCAN+rVV10, if one atom had filled and empty levels close together. A molecule with a small gap was tried at other total moments. Other methods began from r²SCAN+rVV10's moments, and on a slab kept an open shell's total. The lowest state is given, and that search can miss a lower one. The values in HSE06-D3(BJ), rev-vdW-DF2 and RPBE are such single points on r²SCAN+rVV10's structures, and not those methods' own minima or saddles. RPBE has no dispersion term, so can put a state that dispersion binds, as it does a large adsorbed molecule, far too high. Short launches in RPBE start each run, seed its spins, and print the charges of r²SCAN+rVV10's orbitals, which they then hold still. Their energies and forces, of which VASP can warn, aren't used. HSE06's exact exchange is on VASP's coarser grid (PRECFOCK = Fast), which by an estimate puts about 1% of such cases off by 0.02 to 0.05 eV, or over 10% of a small value.", "search": "Paths were searched with the potential PET-MAD (PET-MAD-S 1.6, learned from r²SCAN without spin), with D3(BJ) added. From 5 choices of reacting atoms it relaxed 184 poses with the bonds half made, tried to climb from 13 of them to saddles, and drove the bonds from 16 other starts, and found 5 paths, repeats included. 4 of the lowest paths were then tried in DFT. The record gives one that runs downhill from the gas if there is one, and otherwise the lowest, preferring those without side reactions. Each saddle has a negative curvature in DFT, and was followed down on both sides. A lower path, or another reaction altogether, may exist. Any barrier between the gas and the path's start wasn't searched for in DFT. Beside those counts, a second search from 27 new starts, with another learned potential, offered DFT two further paths. The lowest product was also sought by a second search, from new starts. Paths were only sought at the bonds that have a relay nearby, but products at any of the site's like bonds. Adsorbed forms were then sought again, by 113 relaxations on PET-MAD, this time also keeping those in which a proton passes to a base. Some began on the nearby NH₂ groups, which was only tried for hydrogen halides. DFT relaxed 1 of the new forms.", "zero_point_terms": "They are harmonic, from the vibrations of 13 atoms at and around the reacting bonds, with all the others held. DFT's are from central differences of 0.03 Å, which soften the turning of an X–H, so that a free H₂'s or HF's reads up to about 200i cm⁻¹. "}, "known_errors": ["Where 17 saddles from the same search were set against experiments, mostly for small molecules on silicon and metals, r²SCAN+rVV10's energy from the gas was off by 0.38 eV on average (70% of their mean size), and too low in 16. Against seven measured activation energies of eliminations from silanes, halodisilanes and germanes in the gas, r²SCAN+rVV10 with zero-point terms was off by 0.18 eV on average (8%), and missed our mark on the changes between like reactions (0.28 eV off, or about 100% of their mean size). On those molecules ωB97M-V (7%) and CCSD(T) (5%) met our marks. The highest step of one atom's removal didn't predict the measured activation energies of eight whole etches of Si and SiO₂, and missed our mark. Three of those, all by halogens or their atoms, had a stage for which no path to a stable product was found, and the other five were off by 0.8 eV on average (about 80%). These checks, and any counts of repeated searches, are from calculations in our DFT code, another code. The quickest 26 of 28 steps that were searched afresh in both codes had the same sort of outcome, though in one a search found only a part of the path. Their r²SCAN+rVV10 barriers and other energies differed by a mean 0.018 eV (under 2%), and by at most 0.05 eV but for two reaction energies (0.13 and 0.28 eV), whose searches probably found different products. The other 2 weren't compared.", "In a random 44 steps with a whole barrier, a harder search from another seed moved that by a mean 0.04 eV (3%), and lowered no highest saddle by over 0.05 eV, but in two it found only a barrier 0.3 or 0.5 eV (5 or 48%) higher. Of eight with a partial or stray path, it lowered one by 1.05 eV (75% of those barriers' mean). Of 11 with no barrier, it gave a saddle in one. ", "Energies are electronic ones, extrapolated to no smearing, with no zero-point, thermal or entropy terms and no spin–orbit coupling. They hold for this slab and coverage, and the slab's size wasn't varied for this case.", "A lower adsorbed form may still lie nearby. "], "doubts": ["This is one patch of 1.2 nm² of one glass, whose sites differ from each other and from other patches'. Its top has tetrahedra that share an edge, which may be unusually reactive."], "reacting_bonds": {"mechanism_searched": "The reacting Si atom gains F, and the N atom from which it parts gains H. The proton goes by way of a neighbouring group of the surface, which takes it and gives up one of its own.", "site_and_mechanism": "by a relay", "bonds_to_form": ["Si62–F104", "N91–H105", "N48–H92"], "bonds_to_break": ["F104–H105", "N91–H92", "Si62–N48"]}, "outcome": "Two saddles were found on the path.", "values": [{"quantity": "barrier", "definition": "The energy of saddle 2 less that of intermediate 2. It's the path's largest rise from a minimum to a later saddle.", "eV": {"r²SCAN+rVV10": 1.06, "HSE06-D3(BJ)": 1.07, "rev-vdW-DF2": 1.08, "RPBE": 1.09}, "agreement": "The slab's 3 methods with dispersion span 0.02 eV, or 2% of r²SCAN+rVV10's value.", "zero_point_term_to_add_eV": {"r²SCAN+rVV10": -0.14}}, {"quantity": "saddle's energy from the gas", "definition": "The energy of saddle 1 less that of the reactants apart. It's negative where the saddle lies below the gas's level.", "eV": {"r²SCAN+rVV10": 0.25, "HSE06-D3(BJ)": 0.38, "rev-vdW-DF2": 0.23, "RPBE": 0.64}, "agreement": "The slab's 3 methods with dispersion agree on the sign, and span 0.15 eV, or 60% of r²SCAN+rVV10's value. RPBE, without dispersion, has the same sign as r²SCAN+rVV10.", "zero_point_term_to_add_eV": {"r²SCAN+rVV10": 0.08}}, {"quantity": "reverse barrier", "definition": "The energy of saddle 1 less that of the path's end. It's the largest such rise on the way back from the path's end.", "eV": {"r²SCAN+rVV10": 2.45, "HSE06-D3(BJ)": 2.45, "rev-vdW-DF2": 2.08, "RPBE": 2.32}, "agreement": "The slab's 3 methods with dispersion span 0.37 eV, or 15% of r²SCAN+rVV10's value.", "zero_point_term_to_add_eV": {"r²SCAN+rVV10": -0.07}}, {"quantity": "adsorption energy", "definition": "The energy of the path's start less that of the reactants apart. It's negative where the gas binds, before it reacts. Only places near the reacting sites were searched.", "eV": {"r²SCAN+rVV10": -0.73, "HSE06-D3(BJ)": -0.64, "rev-vdW-DF2": -0.67, "RPBE": -0.34}, "agreement": "The slab's 3 methods with dispersion agree on the sign, and span 0.09 eV, or 12% of r²SCAN+rVV10's value. RPBE, without dispersion, has the same sign as r²SCAN+rVV10.", "zero_point_term_to_add_eV": {"r²SCAN+rVV10": 0.09}}, {"quantity": "reaction energy", "definition": "The energy of the path's end less that of the reactants apart. It's negative where the step releases energy. The product is the minimum in which this path ends, and may not be the lowest.", "eV": {"r²SCAN+rVV10": -2.2, "HSE06-D3(BJ)": -2.06, "rev-vdW-DF2": -1.85, "RPBE": -1.68}, "agreement": "The slab's 3 methods with dispersion agree on the sign, and span 0.35 eV, or 16% of r²SCAN+rVV10's value. RPBE, without dispersion, has the same sign as r²SCAN+rVV10.", "zero_point_term_to_add_eV": {"r²SCAN+rVV10": 0.14}}, {"quantity": "reaction energy to the lowest product found", "definition": "The same equation's energy, to the lowest product of a separate search over sites and conformers, which a learned potential proposed and DFT relaxed. No path to that product was calculated. This case's series take this value. Its route or site: by a relay. In it N48 is bonded to H86, Si31 and Si61; N54 is bonded to H105, Si51 and Si40; Si62 is bonded to F103, F104, N56 and N68; H86 is bonded to N48; F104 is bonded to Si62; H105 is bonded to N54.", "eV": {"r²SCAN+rVV10": -2.25, "HSE06-D3(BJ)": -2.11, "rev-vdW-DF2": -1.9, "RPBE": -1.71}, "agreement": "The slab's 3 methods with dispersion agree on the sign, and span 0.35 eV, or 16% of r²SCAN+rVV10's value. RPBE, without dispersion, has the same sign as r²SCAN+rVV10."}], "rate_constants": {"about": "log₁₀ of rates in s⁻¹ over one saddle at one site, by harmonic transition-state theory. Each takes its method's energies, and r²SCAN+rVV10's quantum vibrations of the atoms that the zero-point terms cover, with those under 50 cm⁻¹ raised to that. The spread is that of the methods with dispersion. It isn't the whole error, since tunnelling, other paths, anharmonic motion and the other atoms' entropy are left out. None is given where a barrier is too low for the theory, or from a molecule that the method binds by under 3kT. They haven't been checked against measurements, and aren't rates of growth or etching.", "tables": [{"of": "From the gas over saddle 1. It's for a free site and an ideal gas at 1 Torr, and holds while adsorbed molecules mostly desorb again. None is given where they would mostly fill the site.", "rates": [{"celsius": 25, "log10_per_second": {"r²SCAN+rVV10": null, "HSE06-D3(BJ)": -5.1, "rev-vdW-DF2": null, "RPBE": -9.3}}, {"celsius": 250, "log10_per_second": {"r²SCAN+rVV10": -0.8, "HSE06-D3(BJ)": -2.1, "rev-vdW-DF2": -0.6, "RPBE": -4.5}, "spread_in_decades": 1.5}, {"celsius": 600, "log10_per_second": {"r²SCAN+rVV10": 0.2, "HSE06-D3(BJ)": -0.6, "rev-vdW-DF2": 0.3, "RPBE": -2.0}, "spread_in_decades": 0.9}]}, {"of": "From intermediate 2 over saddle 2.", "rates": [{"celsius": 25, "log10_per_second": {"r²SCAN+rVV10": -2.7, "HSE06-D3(BJ)": -2.9, "rev-vdW-DF2": -3.1, "RPBE": -3.2}, "spread_in_decades": 0.4}, {"celsius": 250, "log10_per_second": {"r²SCAN+rVV10": 4.1, "HSE06-D3(BJ)": 4.0, "rev-vdW-DF2": 3.9, "RPBE": 3.8}, "spread_in_decades": 0.2}, {"celsius": 600, "log10_per_second": {"r²SCAN+rVV10": 7.8, "HSE06-D3(BJ)": 7.8, "rev-vdW-DF2": 7.7, "RPBE": 7.7}, "spread_in_decades": 0.1}]}, {"of": "Backwards from the path's end over saddle 1.", "rates": [{"celsius": 25, "log10_per_second": {"r²SCAN+rVV10": -28.2, "HSE06-D3(BJ)": -28.1, "rev-vdW-DF2": -21.9, "RPBE": -25.9}, "spread_in_decades": 6.3}, {"celsius": 250, "log10_per_second": {"r²SCAN+rVV10": -11.0, "HSE06-D3(BJ)": -10.9, "rev-vdW-DF2": -7.4, "RPBE": -9.7}, "spread_in_decades": 3.6}, {"celsius": 600, "log10_per_second": {"r²SCAN+rVV10": -1.8, "HSE06-D3(BJ)": -1.8, "rev-vdW-DF2": 0.3, "RPBE": -1.1}, "spread_in_decades": 2.1}]}]}, "notes": ["Where two minima follow each other on the path, the saddle between them wasn't located. They can differ in conformation or in bonding."], "states": {"about": "All of these are r²SCAN+rVV10's, unless a key names another method. An atom's number is its place in the cell, and a bonded neighbour is any atom within about 1.3 times the sum of the covalent radii, which at a saddle can be a mere contact. Energies count from the surface before the step, with any arriving gas far away. An imaginary wavenumber is from DFT's curvature along a direction that the optimiser's model gave, so its size is roughly a lower limit. Stiff vibrations are the harmonic ones above 1300 cm⁻¹, of the atoms around the reacting bonds alone. A slab's gap and edges are those of the whole thin slab at its k-points, surface states and underside included, so they aren't the material's own. Where a molecule has no bound empty level, its LUMO is a state of its box. The dipole is the whole cell's, and is positive where its positive end is on top. Bader's charges are from VASP's smooth valence density, in basins that critic2 found, and in tests lay up to 0.23 e from those of our DFT code (about 6% of Si's, and 10% of H's). ", "in_order": [{"state": "the surface before the step", "is": "a minimum", "lengths_Å": {"N48–H92": 2.96, "N91–H92": 1.01, "Si62–N48": 1.82}, "stiff_vibrations_per_cm": [1581, 3481, 3568, 3601], "bonded_neighbours_Å": {"N48": "Si31 1.74, Si62 1.82, Si61 1.89", "Si62": "F103 1.61, N68 1.70, N56 1.78, N48 1.82", "N91": "H92 1.01, H93 1.02, Si61 1.72", "H92": "N91 1.01"}, "bader_charges_e": {"N48": -2.25, "Si62": 3.11, "N91": -1.66, "H92": 0.47}, "gap_eV": {"r²SCAN+rVV10": 3.86, "HSE06-D3(BJ)": 4.55}, "band_edges_from_the_vacuum_eV": {"r²SCAN+rVV10": {"highest_filled": -4.74, "lowest_empty": -0.89}, "HSE06-D3(BJ)": {"highest_filled": -5.4, "lowest_empty": -0.85}}, "dipole_e_Å": 0.33}, {"state": "the arriving gas", "is": "a molecule of HF", "lengths_Å": {"F104–H105": 0.92}, "stiff_vibrations_per_cm": [4055], "bonded_neighbours_Å": {"F104": "H105 0.92", "H105": "F104 0.92"}, "bader_charges_e": {"F104": -0.77, "H105": 0.77}, "homo_lumo_gap_eV": {"r²SCAN+rVV10": 9.72, "HSE06-D3(BJ)": 10.73}}, {"state": "the path's start", "is": "a minimum", "energy_eV": -0.73, "lengths_Å": {"Si62–F104": 3.7, "N91–H105": 1.48, "N48–H92": 2.87, "F104–H105": 1.03, "N91–H92": 1.01, "Si62–N48": 1.84}, "stiff_vibrations_per_cm": [1325, 1545, 2174, 3417, 3450, 3547], "bonded_neighbours_Å": {"N48": "Si31 1.73, Si62 1.84, Si61 1.86", "Si62": "F103 1.61, N68 1.69, N56 1.78, N48 1.84", "N91": "H92 1.01, H93 1.02, Si61 1.77", "H92": "N91 1.01", "F104": "H105 1.03", "H105": "F104 1.03"}, "bader_charges_e": {"N48": -2.26, "Si62": 3.11, "N91": -1.61, "H92": 0.47, "F104": -0.8, "H105": 0.69, "sum over the atoms from the gas": -0.11}, "gap_eV": {"r²SCAN+rVV10": 3.87, "HSE06-D3(BJ)": 4.67}, "dipole_e_Å": 0.03}, {"state": "saddle 1", "is": "a saddle", "energy_eV": 0.25, "lengths_Å": {"Si62–F104": 2.32, "N91–H105": 1.14, "N48–H92": 3.28, "F104–H105": 1.35, "N91–H92": 1.02, "Si62–N48": 1.93}, "angles_deg": {"H105–F104–Si62": 83, "N48–Si62–F104": 115, "F104–H105–N91": 175, "H92–N91–H105": 108, "N91–H92–N48": 56, "Si62–N48–H92": 82}, "imaginary_wavenumber_per_cm": 263, "stiff_vibrations_per_cm": [1521, 1583, 1642, 1680, 2911, 3475, 3588], "bonded_neighbours_Å": {"N48": "Si31 1.74, Si61 1.80, Si62 1.93", "Si62": "F103 1.62, N68 1.70, N56 1.82, N48 1.93", "N91": "H92 1.02, H93 1.05, H105 1.14, Si61 1.82", "H92": "N91 1.02", "F104": "none", "H105": "N91 1.14"}, "bader_charges_e": {"N48": -2.24, "Si62": 3.1, "N91": -1.62, "H92": 0.47, "F104": -0.8, "H105": 0.6, "sum over the atoms from the gas": -0.21}, "gap_eV": {"r²SCAN+rVV10": 3.94, "HSE06-D3(BJ)": 4.69}, "dipole_e_Å": 0.05}, {"state": "intermediate 1", "is": "a minimum", "energy_eV": -1.47, "lengths_Å": {"Si62–F104": 1.6, "N91–H105": 1.02, "N48–H92": 3.38, "F104–H105": 3.5, "N91–H92": 1.02, "Si62–N48": 3.21}}, {"state": "intermediate 2", "is": "a minimum", "energy_eV": -1.47, "lengths_Å": {"Si62–F104": 1.6, "N91–H105": 1.06, "N48–H92": 2.84, "F104–H105": 4.86, "N91–H92": 1.02, "Si62–N48": 3.2}, "stiff_vibrations_per_cm": [1376, 1600, 1651, 2788, 3428, 3496, 3509], "bonded_neighbours_Å": {"N48": "Si61 1.66, Si31 1.68", "Si62": "F104 1.60, F103 1.61, N56 1.69, N68 1.69", "N91": "H92 1.02, H93 1.02, H105 1.06, Si61 1.88", "H92": "N91 1.02", "F104": "Si62 1.60", "H105": "N91 1.06"}, "bader_charges_e": {"N48": -2.2, "Si62": 3.19, "N91": -1.53, "H92": 0.5, "F104": -0.86, "H105": 0.53, "sum over the atoms from the gas": -0.32}, "gap_eV": {"r²SCAN+rVV10": 3.65, "HSE06-D3(BJ)": 4.22}, "dipole_e_Å": 0.49}, {"state": "saddle 2", "is": "a saddle", "energy_eV": -0.42, "lengths_Å": {"Si62–F104": 1.6, "N91–H105": 1.01, "N48–H92": 1.42, "F104–H105": 3.91, "N91–H92": 1.27, "Si62–N48": 3.33}, "angles_deg": {"H105–F104–Si62": 57, "N48–Si62–F104": 152, "F104–H105–N91": 112, "H92–N91–H105": 115, "N91–H92–N48": 128, "Si62–N48–H92": 55}, "imaginary_wavenumber_per_cm": 1510, "stiff_vibrations_per_cm": [1395, 1537, 1881, 3474, 3496, 3564], "bonded_neighbours_Å": {"N48": "Si31 1.70, Si61 1.71", "Si62": "F103 1.60, F104 1.60, N56 1.68, N68 1.70", "N91": "H93 1.01, H105 1.01, H92 1.27, Si61 1.81", "H92": "N91 1.27, Si61 1.86", "F104": "Si62 1.60", "H105": "N91 1.01"}, "bader_charges_e": {"N48": -2.11, "Si62": 3.2, "N91": -1.53, "H92": 0.5, "F104": -0.86, "H105": 0.47, "sum over the atoms from the gas": -0.38}, "gap_eV": {"r²SCAN+rVV10": 3.88, "HSE06-D3(BJ)": 4.51}, "dipole_e_Å": 0.32, "other_bonds_since_the_reactants": "Si61–H92 formed"}, {"state": "the path's end", "is": "a minimum", "energy_eV": -2.2, "lengths_Å": {"Si62–F104": 1.6, "N91–H105": 1.01, "N48–H92": 1.01, "F104–H105": 3.74, "N91–H92": 2.56, "Si62–N48": 3.45}, "stiff_vibrations_per_cm": [1587, 3461, 3481, 3553, 3586], "bonded_neighbours_Å": {"N48": "H92 1.01, Si31 1.72, Si61 1.76", "Si62": "F104 1.60, F103 1.61, N56 1.68, N68 1.69", "N91": "H105 1.01, H93 1.02, Si61 1.73", "H92": "N48 1.01", "F104": "Si62 1.60", "H105": "N91 1.01"}, "bader_charges_e": {"N48": -1.97, "Si62": 3.2, "N91": -1.67, "H92": 0.44, "F104": -0.85, "H105": 0.44, "sum over the atoms from the gas": -0.41}, "gap_eV": {"r²SCAN+rVV10": 4.1, "HSE06-D3(BJ)": 4.77}, "dipole_e_Å": 0.18}]}, "structures": {"about": "Positions in Å of the reacting groups and the atoms that hold them, with the vacuum along +z. The minima and saddles are r²SCAN+rVV10's. The slab is periodic in its plane, so two bonded atoms may be printed a cell apart.", "the path's start": "Si31 7.50 3.04 9.82; N48 7.77 2.48 11.44; N56 4.73 1.27 12.20; Si61 9.42 2.76 12.25; Si62 6.44 1.72 12.45; N68 7.28 0.32 12.88; N91 8.96 3.03 13.94; H92 8.13 3.59 14.06; H93 9.74 3.43 14.46; F103 6.29 2.74 13.69; F104 8.65 0.96 15.31; H105 8.73 1.80 14.73", "saddle 1": "Si31 7.50 3.03 9.85; N48 7.83 2.47 11.46; N56 4.77 1.31 12.31; Si61 9.44 2.73 12.23; Si62 6.49 1.79 12.66; N68 7.34 0.33 12.84; N91 9.04 2.97 13.99; H92 8.87 3.96 14.21; H93 9.92 2.70 14.50; F103 6.28 3.22 13.40; F104 7.15 1.63 14.88; H105 8.20 2.36 14.45", "saddle 2": "Si31 7.53 3.01 9.86; N48 8.08 2.52 11.39; N56 4.53 1.15 12.36; Si61 9.62 2.75 12.08; Si62 5.83 1.14 13.42; N68 7.27 0.36 12.97; N91 8.77 3.00 13.66; H92 7.89 2.86 12.75; H93 8.92 3.88 14.15; F103 6.03 2.64 13.94; F104 5.41 0.39 14.78; H105 8.83 2.23 14.31", "the path's end": "Si31 7.53 3.03 9.79; N48 8.09 2.54 11.33; N56 4.51 1.13 12.37; Si61 9.54 2.82 12.28; Si62 5.80 1.07 13.45; N68 7.26 0.39 12.93; N91 8.94 3.27 13.84; H92 7.34 2.46 12.01; H93 9.66 3.20 14.55; F103 6.06 2.57 13.97; F104 5.39 0.31 14.79; H105 8.10 2.81 14.18"}, "run_times": ["r²SCAN+rVV10 relaxation in VASP, with the learned potential PET-MAD choosing the steps (103 atoms): 428 s on 16 vCPUs (AMD EPYC).", "r²SCAN+rVV10 single point in VASP, after a rough start in RPBE, 19 runs (103 to 105 atoms): 159 to 252 s each on 32 vCPUs (AMD EPYC, Intel Xeon).", "search for the lowest product with the learned potential PET-MAD and D3(BJ), 2 runs (105 atoms): 506 to 558 s each on 16 vCPUs (AMD EPYC, Intel Xeon).", "search for the step's paths with the learned potential PET-MAD and D3(BJ) (105 atoms): 5,131 s on 16 vCPUs (AMD EPYC).", "starts for a second search with the learned potential PET-MAD and D3(BJ) (105 atoms): 434 s on 8 vCPUs (AMD EPYC).", "searches for saddles and their ends with a learned potential, and not DFT (105 atoms): 35 s on one shared H100.", "single points on a second search's paths with the learned potential PET-MAD and D3(BJ) (105 atoms): 179 s on 4 vCPUs (AMD EPYC).", "r²SCAN+rVV10 relaxation in VASP, with the learned potential PET-MAD choosing the steps, 12 runs (103 to 105 atoms): 172 to 768 s each on 32 vCPUs (AMD EPYC, Intel Xeon).", "r²SCAN+rVV10 relaxation of a molecule in VASP, with the learned potential PET-MAD choosing the steps (2 atoms): 112 s on 8 vCPUs (AMD EPYC).", "r²SCAN+rVV10 single point of a molecule in VASP, after a rough start in RPBE (2 atoms): 94 s on 8 vCPUs (AMD EPYC).", "r²SCAN+rVV10 search for saddles and their ends in VASP, with the learned potential PET-MAD choosing the steps (105 atoms): 2,796 s on 32 vCPUs (AMD EPYC).", "first guesses at the step's saddles with the learned potential PET-MAD and D3(BJ) (105 atoms): 354 s on 16 vCPUs (AMD EPYC).", "relaxations with a learned potential, and not DFT (105 atoms): 35 s on one shared H100.", "checks of the proposed structures with the learned potential PET-MAD and D3(BJ) (105 atoms): 28 s on 8 vCPUs (AMD EPYC).", "rev-vdW-DF2 single point in VASP, after a rough start in RPBE, 7 runs (103 to 105 atoms): 110 to 165 s each on 16 vCPUs (AMD EPYC, Intel Xeon).", "RPBE single point in VASP, after a rough start in RPBE, 7 runs (103 to 105 atoms): 99 to 139 s each on 16 vCPUs (AMD EPYC, Intel Xeon).", "HSE06-D3(BJ) single point in VASP, after a rough start in RPBE, 7 runs (103 to 105 atoms): 144 to 254 s each on 32 vCPUs (AMD EPYC, Intel Xeon).", "rev-vdW-DF2 single point of a molecule in VASP, after a rough start in RPBE (2 atoms): 34 s on 8 vCPUs (AMD EPYC).", "RPBE single point of a molecule in VASP, after a rough start in RPBE (2 atoms): 20 s on 8 vCPUs (AMD EPYC).", "HSE06-D3(BJ) single point of a molecule in VASP, after a rough start in RPBE (2 atoms): 30 s on 8 vCPUs (AMD EPYC).", "r²SCAN+rVV10 force constants by finite differences in VASP, 6 runs (103 to 105 atoms): 2,259 to 3,975 s each on 32 vCPUs (AMD EPYC, Intel Xeon).", "r²SCAN+rVV10 force constants by finite differences in VASP (2 atoms): 263 s on 8 vCPUs (AMD EPYC).", "search for adsorbed complexes with the learned potential PET-MAD and D3(BJ) (105 atoms): 807 s on 16 vCPUs (AMD EPYC)."]}